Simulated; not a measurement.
{"formula": "HgCd3Cl8", "space_group": "R-3m", "property": "point defect", "of": {"defect": "interstitial Cd"}, "method": {"name": "r²SCAN+rVV10 supercell at one k-point, searched from several starting structures in PBEsol, corrected for its size, and set against HSE06's band edges", "program": "VASP 6.6.1, with our DFT code for the band edges and the permittivity, and pydefect 0.10.1 for the correction"}, "notes": ["Charges from +2 to 0 were calculated, in a supercell of 48 atoms whose images lie 10.6 Å apart. There, at one mean-value k-point, away from Γ, VASP relaxed six defect structures with PBEsol, and then, with r²SCAN+rVV10, the best at each charge that the defect held. A relaxation stops, often at its first step in the second functional, once it is predicted to gain under 4 meV more in the first or 8 meV in the second, and that gain is counted. One that runs out of steps may have up to 50 meV left. The size correction (after Kumagai and Oba) uses a static permittivity of 4.0 to 8.5 by axis.", "By these energies the crystal can't form from Cl₂ at 1000 K and 1 bar (−1.20 eV for Cl), so, of the growths that its competing phases allow, the one that needs the least of that gas is taken, whether or not it is the best. These energies put the crystal 8 meV per atom above its competing phases of other formulas, which is within the functional's error, so it is taken as level with them, which narrows the chemical potentials' range or fixes them. From its element at 0 K, whatever else that would form, it costs 2.17 eV less.", "Only its likeliest places were calculated, so a lower one may have been missed. Only the nearest neighbours are listed, so longer bonds may be left out. HSE06 often makes so wide a gap too narrow, by a few tenths of an eV or, in the widest, by over 2 eV, so levels may lie further from one edge or both than is given, and one just inside the true gap may be missed. The edges' error also passes into the formation energies of charged states, and of those with a shallow or localised carrier.", "The remaining notes are on the crystal's structure and ground state.", "The gap of a halide in r²SCAN+rVV10 is typically 25 to 35% too narrow, by our tests."], "caution": "Some of these results are doubtful; see the notes after them.", "values": {"host_band_gap_eV": 3.78, "stable_charges": null, "transition_levels": [{"charges": "+2/+1", "above_valence_band_eV": null, "below_conduction_band_eV": null}, {"charges": "+1/0", "above_valence_band_eV": null, "below_conduction_band_eV": null}], "formation_energy_with_fermi_level_at_valence_band_top_eV": {"+2": -2.72, "+1": null, "0": 2.95}, "formation_energy_with_fermi_level_in_mid_gap_eV": null, "growth_for_these_energies": {"chemical_potentials_from_elements_at_0_K_eV": {"Cd": -2.17}, "in_equilibrium_with": ["the phases into which the crystal would decompose, in its place", "solid CdCl₂ from the Materials Project", "solid HgCl₂ from the Materials Project", "solid HgCl from the Materials Project"]}, "unpaired_electrons": {"+2": 0, "+1": 1, "0": 0}}, "structure": {"cell": {"a": 7.7, "c": 17.432}, "sites": [["Hg", "3a", 0, 0, 0], ["Cd", "9e", 0.5, 0, 0], ["Cl", "6c", 0, 0, 0.2511], ["Cl", "18h", 0.1641, 0.8359, 0.5838]], "relaxed_in": "r²SCAN+rVV10", "starting_structure": "a calculated one from the Alexandria database"}, "ground_state": {"method": "r²SCAN+rVV10", "program": "our DFT code", "energy_above_hull_meV_per_atom": 8, "magnetic_order": "none"}, "notes_on_the_results": {"notes": ["Aligned by the mean electrostatic potential, HSE06's valence-band top lies 0.55 eV below r²SCAN+rVV10's, and its conduction-band bottom 0.35 eV above r²SCAN+rVV10's, whose gap is 2.88 eV with the supercell's settings. These values leave out spin–orbit coupling, which narrows the ground state's gap by 0.04 eV. Unless it is said below, a deep level stays put while those edges move, so its depth changes by that edge's shift.", "The charges' crossing (+2/0) lies 2.83 eV above the valence-band top.", "At a charge of +2, it has 6 Cl at 2.60 Å. At a charge of 0, it has 6 Cl at 2.60 Å. At a charge of +1 the defect has the localised electron. 48% of its orbital is on one Hg, with 33% in all on four Cl nearby. The Hg's 6 bonds to Cl, of 2.63 to 2.72 Å, lengthen by between 0.08 and 0.25 Å.", "The following capture's numbers are only for information, and aren't settled, since the energy of one of its two charges isn't. At a charge of +1 the defect can capture a hole from the valence-band top, which frees 2.32 eV. The atoms then move, by 3.3 amu^½ Å in mass-weighted distance, and give 1.03 eV to phonons, so the emission peaks at 1.29 eV. Of that relaxation, 0.31 eV is the correction for the cell's size, mostly for the ions' polarisation beyond it. The motion and its forces are only those within the cell. By the forces that set off that motion, the phonons' mean energy is 23 meV, and so the Huang–Rhys factor is 44. That makes the band 0.36 eV wide at half its height in the cold, and 0.56 eV at 300 K. The two states' parabolas cross 0.40 eV up, which is the classical barrier to capture without light. Any error in HSE06's gap passes into these energies.", "No run was made at a negative charge, since the search stops where PBEsol shows no level of the defect's own for more electrons, so such a state isn't ruled out.", "At a charge of +1 the electron is loosely trapped. In our tests such ones came out up to 1.1 eV deeper than in HSE06, so that charge's energy and levels aren't settled. That charge may be the lowest in mid-gap, so the energy there isn't settled.", "These numbers aren't settled, and are only for information. The charges that came out stable are +2, +1 and 0. With the Fermi level at the valence-band top, the formation energy came out at −0.40 eV at a charge of +1. A localised carrier's energy is from an orbital of the distorted cell without it, and moves with its band edge from r²SCAN to HSE06. Counted from the valence-band top, the runs put the level (+2/+1) at 2.32 eV and the level (+1/0) at 3.35 eV. In mid-gap the formation energy came out at 1.06 eV.", "With the Fermi level less than 1.36 eV above the valence-band top its energy is below zero, so it would form until it had pushed the Fermi level back."], "on_the_method": {"known_error": "This sort of defect wasn't checked systematically, but donors' levels deeper than 0.1 eV were 0.4 eV from measured ones on average, and anion vacancies' 0.6 eV; formation energies were 0.5 eV off for Schottky and Frenkel pairs, nearly all in halides, and a like calculation of neutral oxygen vacancies was 0.8 eV off."}}, "run_times": {"this_property": ["Our DFT code, r²SCAN single point, 2 runs (12 atoms): 9 s (50 k-points) and 17 s (5×5×5 k-mesh) on 4 vCPUs (Intel Xeon).", "Our DFT code, r²SCAN single point with band energies, 3 runs (12 atoms): from 5 s (50 k-points, bands at 4 k-points) to 10 s (50 k-points, bands at 49 k-points) on 4 vCPUs, summing to 23 s.", "Our DFT code, HSE06 single point with band energies (12 atoms, 50 k-points, bands at 1 k-point): 35 s on 16 vCPUs (AMD EPYC).", "Our DFT code, r²SCAN DFPT Γ-point phonons, permittivity and Born charges with their ground state (12 atoms, 4×4×4 k-mesh, further k-points of its own for the field's response): 29 s on 16 vCPUs (AMD EPYC).", "pydefect, finite-size charge corrections, 9 runs: 2 to 6 s each on 4 vCPUs (AMD EPYC), summing to 28 s.", "Its runs, timed or not, include those on the perfect crystal, and any on an element, but not those behind its hull of competing phases."]}}